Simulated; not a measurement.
{"material": "amorphous Al₀.₇Ta₀.₃O₁.₃₁N₀.₃₃ on GaN", "family": "amorphous insulators on GaN and silicon carbide", "design": {"channel": "GaN", "host": "Al", "guest": "Ta", "share": 0.3, "nitrogen": 0.2}, "what": "one cell of amorphous Al₀.₇Ta₀.₃O₁.₃₁N₀.₃₃", "formula": "Al31Ta13N14O58", "method": "Quenched from the melt with the learned potential PET-MAD, which also gave the vibrations, and relaxed with its cell in r²SCAN (our DFT code). The gap with vibrations is from one snapshot, so its difference from the gap at rest is noisy. A gap is at Γ. It passes over one filled level for every 20 anions, and up to as many empty ones that are spread over fewer than ten atoms. The optical permittivity is from r²SCAN in VASP.", "check_against_measurements": {"summary": "Barriers for holes were compared with 18 photoemission values from three groups, mostly of simple oxides on GaN. A change of insulator within one group's values was 0.63 eV off, against 1.03 eV for predicting no change, but among the metal oxides alone it was hardly better than predicting no change. Barriers for electrons failed the same check (1.6 eV off, no better than no change), and oxynitrides, the interface's own dipole and the other properties are unchecked.", "properties": {"barrier for holes": {"bar": "missed, with an error in a change of 0.63 eV, where 0.5 was allowed and predicting no change gives 1.03", "least_change_taken_as_resolved": "0.65 eV"}}, "failed": {"barrier for electrons": "an error in a change of 1.63 eV, against a bar of 0.50 and 1.60 for predicting no change"}}, "known_limit": "Against 12 measured cases on GaN and SiC, ten of this method's conduction edges were within about 0.8 eV, as often high as low. MgO's was about 3 eV too low, and that of an oxide of Al and Ti 1.5 eV too high. So a change in the barrier for electrons between insulators was no better than predicting none.", "caveats": ["By our own rule, a cell is partly crystallised if its cations' strongest Bragg peak is over half a perfect crystal's. Glassy ones have 0.15 to 0.4 of it, and some lie between.", "The hybrid's gaps of these glasses can miss those of real films by about 2 eV either way. Silica's is 9.9 eV against a measured 8.9 (Afanas'ev and Stesmans, 2000), and MgO's barriers on GaN are 2.3 eV for holes and 0.1 for electrons, against a measured 1.2 and 2.8 (Supardan and colleagues, 2019)."], "quench_ps": 14.4, "partly_crystallised": false, "gap_ev": {"r2scan": 3.93, "hse06": 4.854, "dielectric_dependent_pbe0": 5.915, "dielectric_dependent_pbe0_with_vibrations": 5.614}, "cations": {"Al": {"anions_around": 4.194, "median_bond_angstrom": 1.811}, "Ta": {"anions_around": 5.538, "median_bond_angstrom": 1.983}}, "largest_force_left_ev_angstrom": 0.039, "structure_from_learned_potential": {"lattice_angstrom": [[11.412, 0.0, 0.0], [0.0, 11.412, 0.0], [0.0, 0.0, 11.412]], "sites_fractional": [["N", 0.3974, 0.9928, 0.1763], ["O", 0.4432, 0.7712, 0.5518], ["N", 0.0124, 0.9636, 0.6096], ["O", 0.1914, 0.6068, 0.9401], ["O", 0.2795, 0.3071, 0.0746], ["O", 0.4278, 0.1812, 0.682], ["O", 0.9807, 0.4834, 0.506], ["Ta", 0.8471, 0.4509, 0.3612], ["O", 0.0493, 0.0981, 0.4307], ["O", 0.6507, 0.9668, 0.2432], ["O", 0.0382, 0.724, 0.5161], ["N", 0.4454, 0.9861, 0.4137], ["O", 0.7973, 0.7078, 0.5362], ["N", 0.358, 0.1259, 0.9158], ["Al", 0.8082, 0.5539, 0.8571], ["O", 0.658, 0.5965, 0.1545], ["Al", 0.6341, 0.4646, 0.5317], ["Al", 0.2146, 0.81, 0.3468], ["O", 0.1288, 0.4836, 0.1492], ["Ta", 0.7956, 0.2066, 0.5102], ["O", 0.2481, 0.6102, 0.4983], ["Ta", 0.6372, 0.7406, 0.5426], ["Ta", 0.1914, 0.3446, 0.2054], ["Al", 0.6376, 0.9085, 0.0857], ["Ta", 0.504, 0.8696, 0.2946], ["O", 0.6005, 0.0529, 0.0283], ["Al", 0.6963, 0.6361, 0.3013], ["O", 0.2269, 0.8722, 0.4922], ["O", 0.5618, 0.0031, 0.8055], ["Al", 0.7853, 0.5275, 0.0862], ["Al", 0.9099, 0.4079, 0.6309], ["Al", 0.1085, 0.8935, 0.1357], ["O", 0.8591, 0.6364, 0.3185], ["O", 0.6835, 0.8581, 0.9295], ["Ta", 0.7067, 0.069, 0.875], ["O", 0.5149, 0.3706, 0.5401], ["Al", 0.1187, 0.8397, 0.6015], ["O", 0.3629, 0.9516, 0.6875], ["N", 0.3679, 0.5914, 0.1637], ["O", 0.3659, 0.7692, 0.3251], ["Ta", 0.8535, 0.8006, 0.9749], ["O", 0.691, 0.6446, 0.8062], ["Al", 0.6009, 0.8483, 0.7961], ["N", 0.8301, 0.2739, 0.3613], ["N", 0.1482, 0.0412, 0.078], ["Al", 0.4051, 0.6217, 0.5561], ["O", 0.018, 0.0487, 0.8528], ["O", 0.7209, 0.2345, 0.1228], ["N", 0.6145, 0.7588, 0.368], ["Al", 0.5031, 0.2199, 0.5533], ["Al", 0.317, 0.5975, 0.332], ["Al", 0.2901, 0.2514, 0.6858], ["Al", 0.0828, 0.0992, 0.2766], ["O", 0.7999, 0.0312, 0.7481], ["N", 0.5759, 0.5965, 0.6056], ["O", 0.4748, 0.7608, 0.7956], ["O", 0.9109, 0.8247, 0.8215], ["Al", 0.4219, 0.0624, 0.7814], ["N", 0.1871, 0.7807, 0.7328], ["O", 0.3321, 0.8884, 0.922], ["Al", 0.3739, 0.9063, 0.5364], ["Al", 0.1033, 0.5817, 0.5437], ["O", 0.1244, 0.9227, 0.2856], ["O", 0.896, 0.8709, 0.3634], ["O", 0.1321, 0.5395, 0.6999], ["O", 0.6501, 0.8573, 0.6533], ["Al", 0.1421, 0.6537, 0.8066], ["Al", 0.5116, 0.6411, 0.1005], ["O", 0.2336, 0.1628, 0.2787], ["O", 0.5041, 0.5898, 0.9565], ["O", 0.5317, 0.7973, 0.1275], ["O", 0.7363, 0.4512, 0.9581], ["O", 0.8195, 0.0513, 0.4774], ["Ta", 0.3112, 0.0084, 0.028], ["O", 0.2979, 0.3485, 0.8152], ["Al", 0.6291, 0.354, 0.9072], ["O", 0.3933, 0.2258, 0.4431], ["Ta", 0.8688, 0.2504, 0.1845], ["N", 0.8631, 0.6368, 0.9893], ["O", 0.0511, 0.2625, 0.241], ["Ta", 0.9884, 0.0751, 0.0105], ["O", 0.2846, 0.3766, 0.5908], ["O", 0.6986, 0.227, 0.8584], ["O", 0.561, 0.4246, 0.7908], ["Ta", 0.5355, 0.587, 0.7943], ["O", 0.6424, 0.1718, 0.5488], ["Al", 0.9504, 0.9791, 0.4606], ["O", 0.7797, 0.8456, 0.1294], ["N", 0.9223, 0.0704, 0.2068], ["Al", 0.9373, 0.9604, 0.752], ["O", 0.2723, 0.4135, 0.3338], ["Al", 0.3316, 0.827, 0.7813], ["O", 0.9556, 0.234, 0.0303], ["O", 0.4991, 0.2077, 0.2294], ["O", 0.9417, 0.2441, 0.6073], ["O", 0.8271, 0.0238, 0.9821], ["O", 0.1748, 0.6672, 0.2868], ["Al", 0.3624, 0.2825, 0.9479], ["Al", 0.5765, 0.1898, 0.1002], ["Al", 0.0582, 0.1279, 0.5869], ["Al", 0.376, 0.3869, 0.4564], ["O", 0.213, 0.7926, 0.1], ["Al", 0.8135, 0.9483, 0.245], ["O", 0.1783, 0.1611, 0.6634], ["N", 0.8602, 0.4311, 0.194], ["Ta", 0.218, 0.6269, 0.1079], ["O", 0.7673, 0.3838, 0.5721], ["O", 0.4294, 0.5361, 0.4233], ["O", 0.897, 0.4858, 0.7575], ["Ta", 0.3907, 0.1114, 0.3039], ["Al", 0.27, 0.467, 0.7159], ["O", 0.3735, 0.5762, 0.7092], ["N", 0.6919, 0.4972, 0.3845], ["Al", 0.904, 0.73, 0.4316], ["O", 0.988, 0.8719, 0.0477], ["O", 0.5148, 0.2968, 0.9967]]}, "structure_after_r2scan": {"lattice_angstrom": [[11.417, 0.006, -0.059], [0.006, 11.529, 0.1], [-0.059, 0.1, 11.246]], "sites_fractional": [["N", 0.3948, 0.9948, 0.1777], ["O", 0.4455, 0.7701, 0.5512], ["N", 0.0125, 0.9639, 0.6063], ["O", 0.1957, 0.6041, 0.9401], ["O", 0.281, 0.3106, 0.0751], ["O", 0.4275, 0.1799, 0.686], ["O", 0.9841, 0.4811, 0.5061], ["Ta", 0.8478, 0.4497, 0.3645], ["O", 0.0556, 0.0989, 0.4257], ["O", 0.6478, 0.9664, 0.2429], ["O", 0.039, 0.723, 0.5154], ["N", 0.4465, 0.9847, 0.4152], ["O", 0.7981, 0.7068, 0.5379], ["N", 0.3526, 0.1253, 0.9196], ["Al", 0.8122, 0.5518, 0.8578], ["O", 0.6579, 0.6, 0.1554], ["Al", 0.6366, 0.4633, 0.5338], ["Al", 0.2116, 0.8046, 0.3513], ["O", 0.129, 0.4854, 0.1495], ["Ta", 0.7974, 0.2043, 0.513], ["O", 0.249, 0.6113, 0.4953], ["Ta", 0.6385, 0.7397, 0.5459], ["Ta", 0.192, 0.3466, 0.205], ["Al", 0.6359, 0.9085, 0.0845], ["Ta", 0.5013, 0.8677, 0.2968], ["O", 0.6015, 0.0529, 0.0255], ["Al", 0.6984, 0.638, 0.3034], ["O", 0.2271, 0.8686, 0.4951], ["O", 0.5586, 0.0047, 0.8027], ["Al", 0.7846, 0.5301, 0.0885], ["Al", 0.9142, 0.4033, 0.6334], ["Al", 0.1043, 0.8912, 0.1372], ["O", 0.8595, 0.6372, 0.3184], ["O", 0.6795, 0.8564, 0.9292], ["Ta", 0.7039, 0.0729, 0.8685], ["O", 0.5191, 0.3683, 0.542], ["Al", 0.1168, 0.8398, 0.6028], ["O", 0.3611, 0.9496, 0.6874], ["N", 0.3671, 0.5951, 0.1652], ["O", 0.363, 0.7707, 0.3257], ["Ta", 0.8502, 0.8008, 0.9743], ["O", 0.6941, 0.6398, 0.8051], ["Al", 0.5946, 0.8522, 0.7957], ["N", 0.8325, 0.2754, 0.3624], ["N", 0.1422, 0.0423, 0.0865], ["Al", 0.4082, 0.6214, 0.5556], ["O", 0.0164, 0.0492, 0.8498], ["O", 0.7211, 0.2353, 0.1207], ["N", 0.6143, 0.7572, 0.3686], ["Al", 0.5058, 0.219, 0.5576], ["Al", 0.3135, 0.5932, 0.3343], ["Al", 0.2909, 0.2514, 0.6866], ["Al", 0.0857, 0.1024, 0.2679], ["O", 0.7987, 0.0408, 0.7398], ["N", 0.5773, 0.5946, 0.6049], ["O", 0.4732, 0.76, 0.7957], ["O", 0.9023, 0.8303, 0.8187], ["Al", 0.415, 0.0587, 0.7853], ["N", 0.1842, 0.78, 0.7365], ["O", 0.337, 0.8934, 0.9207], ["Al", 0.3738, 0.9033, 0.5373], ["Al", 0.1045, 0.5817, 0.5419], ["O", 0.1191, 0.9137, 0.2893], ["O", 0.8916, 0.8713, 0.3635], ["O", 0.1353, 0.5379, 0.6987], ["O", 0.6506, 0.8575, 0.6545], ["Al", 0.1429, 0.6499, 0.8056], ["Al", 0.5111, 0.6447, 0.103], ["O", 0.2367, 0.165, 0.2773], ["O", 0.505, 0.5916, 0.9597], ["O", 0.5287, 0.7995, 0.1274], ["O", 0.7378, 0.4506, 0.9605], ["O", 0.8243, 0.0554, 0.4681], ["Ta", 0.3049, 0.0062, 0.0305], ["O", 0.2984, 0.3468, 0.8161], ["Al", 0.6303, 0.3538, 0.9103], ["O", 0.3956, 0.2263, 0.4448], ["Ta", 0.8693, 0.2539, 0.1827], ["N", 0.8633, 0.6381, 0.99], ["O", 0.0518, 0.2635, 0.2359], ["Ta", 0.9841, 0.0757, 0.0086], ["O", 0.287, 0.377, 0.5905], ["O", 0.6964, 0.2298, 0.8544], ["O", 0.5588, 0.4262, 0.7942], ["Ta", 0.5378, 0.5868, 0.7968], ["O", 0.6438, 0.1685, 0.5487], ["Al", 0.9547, 0.982, 0.451], ["O", 0.779, 0.8488, 0.1291], ["N", 0.9197, 0.0733, 0.2068], ["Al", 0.9334, 0.9641, 0.7482], ["O", 0.2732, 0.4147, 0.3353], ["Al", 0.3294, 0.8254, 0.7834], ["O", 0.9517, 0.2327, 0.0258], ["O", 0.5045, 0.2036, 0.2321], ["O", 0.9461, 0.242, 0.6077], ["O", 0.8233, 0.0245, 0.9775], ["O", 0.1726, 0.6656, 0.2853], ["Al", 0.3628, 0.2801, 0.9496], ["Al", 0.5781, 0.1851, 0.1004], ["Al", 0.0614, 0.1261, 0.5837], ["Al", 0.3796, 0.3862, 0.4572], ["O", 0.2105, 0.7956, 0.0942], ["Al", 0.8099, 0.9519, 0.2451], ["O", 0.1817, 0.16, 0.6609], ["N", 0.8625, 0.432, 0.1946], ["Ta", 0.217, 0.63, 0.1089], ["O", 0.7707, 0.3815, 0.574], ["O", 0.4301, 0.5349, 0.4242], ["O", 0.9014, 0.4828, 0.7595], ["Ta", 0.3929, 0.1125, 0.3067], ["Al", 0.2735, 0.4656, 0.7161], ["O", 0.3754, 0.5749, 0.7092], ["N", 0.694, 0.4993, 0.3862], ["Al", 0.9031, 0.7314, 0.431], ["O", 0.985, 0.8751, 0.0449], ["O", 0.5152, 0.2933, 0.997]]}, "run_times": ["r²SCAN and HSE06 on the channel's crystal in our DFT code (4 atoms): 11 s on 16 vCPUs (Intel Xeon).", "melt, quench and vibrations of the glass with PET-MAD, 6 runs (116 atoms): 1,038 to 3,293 s each on 4 vCPUs (AMD EPYC, Intel Xeon).", "r²SCAN relaxation of the glass in our DFT code, 6 runs (116 atoms): 190 to 523 s each on 16 vCPUs (Intel Xeon).", "levels of the glass in our DFT code, once with HSE06 and twice with dielectric-dependent PBE0, 6 runs (116 atoms): 250 to 415 s each on 16 vCPUs (Intel Xeon).", "melt and quench of the insulator on the channel with PET-MAD, 10 runs (300 atoms): 1,375 to 2,218 s each on 16 vCPUs (AMD EPYC).", "r²SCAN relaxation of the stack in our DFT code, 10 runs (390 atoms): 388 to 850 s each on 16 vCPUs (Intel Xeon)."]}